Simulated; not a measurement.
{"material": "amorphous Hf₆₆Y₂₉Al₅ oxide", "family": "amorphous high-κ oxides", "design": {"base": "Hf", "second": "Y", "second_percent": 29, "third": "Al", "third_percent": 5, "fourth": null, "fourth_percent": 0, "nitrogen": 0}, "nominal_atomic_percent": {"Al": 1.77, "Hf": 23.32, "O": 64.66, "Y": 10.25}, "method": "One cell of this glass, which learned potentials quenched from the melt and DFT then relaxed. One cell's values scatter about the glass's. Springs kept the hot anions from pairing. So fast a quench leaves more disorder than a real glass has, and the composition may really crystallise or unmix. VASP then calculated the cells in r²SCAN+rVV10 at one k-point, without spin. A cell counts as relaxed if no force is over 0.15 eV/Å. A learned potential proposes how the ions follow a strain or a field, and directions in which it slides are pinned. That can leave one cell's modulus a fifth too high. The moduli are Voigt's averages, an upper bound. Neighbours are counted within 1.32 times the cation's usual distance to its three nearest anions, and their means are over the cations. The mean bond length averages each kind of bond's median. The formation energy is from the elements' crystals and molecules, whose runs had their own cutoff and k-meshes, with no correction. The electrons' responses are plain r²SCAN's. The spectrum is of independent electrons on a finer mesh, with the empty bands raised by HSE06's shift. Tauc's line is fitted where α is 30,000 to 200,000 per cm, and no gap is given where it ends well below the cells' lowest transitions. The index is at 633 nm, from ε∞ in a finite field, with that spectrum's dispersion.", "check_against_measurements": {"summary": "Against measurements on dense films and bulk glasses of oxides and oxynitrides, this method's mean error, and its root-mean-square error in a change, were: density 1% low and 5% (45 cases); Young's modulus 18% low and 21% (29 cases); index 1% high and 3% (34 cases); dielectric constant κ 3% low and 37% (76 cases); Tauc gap 13% low and 23% (31 cases, and 1 with no value). Over amorphous materials of all sorts, they were 1% high and 2% for 50 bond lengths, and 1% high and 13% for 53 coordination numbers. No formation energy or thermal conductivity was compared.", "properties": {"density": {"bar": "met", "least_change_taken_as_resolved": "12%"}, "Young's modulus": {"bar": "missed, with an error in a change of 21% (23% among films), against a bar of 11% and 64% for predicting no change", "least_change_taken_as_resolved": "26%"}, "refractive index": {"bar": "missed, with an error in a change of 4.1% among films, against a bar of 3.5% and 19% for predicting no change", "least_change_taken_as_resolved": "7%"}, "dielectric constant κ": {"bar": "missed, with an error in a change of 37% (45% among films), against a bar of 15% and 90% for predicting no change", "least_change_taken_as_resolved": "57%"}, "Tauc gap": {"bar": "missed, with an error in a change of 23%, against a bar of 9% and 39% for predicting no change", "least_change_taken_as_resolved": "26%"}, "mean bond length": {"bar": "missed, with an error in a change of 2.7% among films, against a bar of 2% and 22% for predicting no change", "least_change_taken_as_resolved": "4%"}, "mean coordination number": {"bar": "missed, with an error in a change of 13% (15% among films), against a bar of 10% and 69% for predicting no change", "least_change_taken_as_resolved": "17%"}}}, "atoms_in_the_cell": {"Al": 2, "Hf": 23, "O": 64, "Y": 10}, "density_g_per_cm3": 7.817, "youngs_modulus_gpa": 132.264, "mean_coordination": 6.171, "mean_bond_length_angstrom": 2.141, "formation_energy_ev_per_atom": -3.75, "bulk_modulus_gpa": 118.021, "shear_modulus_gpa": 50.359, "failures": [], "structure_from_the_learned_potential": {"cubic_cell_side_angstrom": 10.899, "positions_angstrom": {"Al": [[2.313, 5.675, 9.223], [10.242, 0.26, 9.652]], "Hf": [[9.941, 0.152, 2.258], [6.737, 0.143, 2.964], [6.13, 3.073, 4.912], [9.651, 1.402, 5.311], [5.99, 6.723, 5.807], [9.498, 6.566, 1.112], [4.359, 8.566, 2.727], [6.544, 2.429, 0.396], [2.124, 0.023, 3.669], [9.72, 3.807, 9.983], [8.981, 3.142, 2.502], [1.658, 0.033, 7.35], [8.404, 4.432, 6.655], [1.668, 5.884, 1.359], [7.607, 6.892, 9.367], [3.902, 2.794, 1.964], [3.258, 5.256, 4.874], [2.919, 7.99, 7.268], [4.68, 7.39, 10.359], [5.116, 4.617, 8.343], [7.998, 9.571, 7.098], [4.488, 10.774, 0.327], [8.7, 7.921, 3.859]], "O": [[3.157, 4.191, 8.672], [8.829, 8.023, 8.138], [8.546, 1.238, 3.525], [5.417, 1.357, 1.833], [5.902, 9.731, 1.376], [2.625, 1.865, 3.169], [8.428, 9.665, 2.883], [2.996, 6.07, 10.804], [5.709, 9.518, 3.912], [10.42, 4.745, 1.647], [5.7, 3.121, 6.921], [2.66, 0.466, 5.568], [0.412, 7.077, 0.284], [3.522, 9.121, 10.531], [6.271, 8.462, 9.531], [10.02, 10.3, 0.322], [5.303, 3.923, 1.062], [3.938, 6.663, 8.562], [1.482, 7.0, 8.454], [2.407, 7.671, 2.03], [2.079, 3.744, 5.34], [10.543, 2.026, 1.836], [0.823, 10.337, 9.211], [3.402, 10.304, 2.042], [7.063, 5.789, 7.55], [2.22, 6.729, 5.77], [7.079, 3.394, 3.02], [9.931, 3.388, 4.302], [3.368, 9.92, 7.685], [7.122, 5.02, 5.09], [9.103, 10.453, 5.829], [8.259, 7.84, 0.194], [8.003, 2.514, 6.005], [5.991, 3.138, 9.478], [10.631, 1.969, 9.91], [0.224, 0.782, 4.058], [5.817, 1.159, 4.54], [1.125, 8.996, 6.646], [4.793, 8.16, 6.416], [8.66, 10.856, 8.803], [1.788, 5.547, 3.386], [10.247, 5.03, 6.879], [10.157, 7.539, 5.127], [4.55, 3.913, 3.752], [3.009, 9.103, 4.272], [5.096, 7.131, 1.426], [6.4, 10.706, 7.115], [0.785, 4.458, 9.501], [7.897, 0.873, 1.203], [8.575, 3.378, 8.427], [10.313, 7.609, 2.615], [6.088, 0.654, 10.139], [3.45, 1.594, 0.3], [4.866, 6.665, 4.042], [8.291, 3.469, 0.512], [5.971, 5.808, 9.911], [4.593, 5.317, 6.384], [7.515, 8.086, 5.614], [9.122, 5.72, 10.046], [8.004, 6.433, 2.665], [2.214, 1.774, 8.224], [0.757, 9.905, 2.434], [2.242, 3.834, 1.337], [0.083, 1.559, 6.78]], "Y": [[6.031, 5.43, 2.518], [7.664, 9.921, 10.8], [1.916, 2.6, 10.14], [10.668, 7.257, 7.196], [1.182, 7.779, 4.039], [4.666, 10.339, 5.792], [1.308, 9.083, 0.405], [6.939, 1.689, 8.122], [1.142, 3.417, 7.195], [1.002, 3.331, 3.34]]}}, "structure_relaxed_by_dft": {"cubic_cell_side_angstrom": 10.886, "positions_angstrom": {"Al": [[2.311, 5.672, 9.22], [10.233, 0.254, 9.632]], "Hf": [[9.93, 0.154, 2.255], [6.73, 0.14, 2.957], [6.11, 3.065, 4.9], [9.636, 1.402, 5.301], [5.984, 6.708, 5.797], [9.479, 6.558, 1.115], [4.35, 8.545, 2.718], [6.539, 2.434, 0.403], [2.123, 0.028, 3.66], [9.702, 3.802, 9.94], [8.977, 3.152, 2.495], [1.658, 0.044, 7.331], [8.4, 4.419, 6.621], [1.659, 5.878, 1.366], [7.602, 6.884, 9.35], [3.897, 2.786, 1.965], [3.253, 5.258, 4.869], [2.918, 7.991, 7.266], [4.675, 7.369, 10.342], [5.113, 4.612, 8.331], [7.987, 9.552, 7.081], [4.483, 10.762, 0.323], [8.694, 7.914, 3.853]], "O": [[3.143, 4.187, 8.654], [8.815, 7.994, 8.108], [8.541, 1.238, 3.52], [5.4, 1.347, 1.82], [5.895, 9.724, 1.373], [2.618, 1.869, 3.168], [8.424, 9.661, 2.882], [2.996, 6.067, 10.799], [5.712, 9.496, 3.902], [10.4, 4.746, 1.676], [5.678, 3.11, 6.907], [2.656, 0.48, 5.558], [0.404, 7.066, 0.291], [3.524, 9.097, 10.522], [6.266, 8.449, 9.513], [10.008, 10.295, 0.318], [5.291, 3.92, 1.058], [3.94, 6.638, 8.545], [1.494, 7.028, 8.482], [2.417, 7.662, 2.038], [2.082, 3.736, 5.332], [10.537, 2.033, 1.834], [0.832, 10.321, 9.201], [3.395, 10.293, 2.041], [7.051, 5.774, 7.527], [2.202, 6.713, 5.788], [7.06, 3.364, 2.989], [9.9, 3.394, 4.319], [3.371, 9.921, 7.675], [7.101, 5.0, 5.059], [9.096, 10.432, 5.806], [8.243, 7.832, 0.194], [7.977, 2.501, 5.987], [5.987, 3.141, 9.468], [10.61, 1.966, 9.882], [0.225, 0.795, 4.051], [5.806, 1.153, 4.521], [1.126, 8.994, 6.627], [4.791, 8.14, 6.416], [8.657, 10.832, 8.778], [1.793, 5.548, 3.392], [10.243, 5.012, 6.896], [10.139, 7.52, 5.133], [4.536, 3.909, 3.741], [3.018, 9.096, 4.284], [5.104, 7.125, 1.42], [6.394, 10.687, 7.091], [0.781, 4.474, 9.504], [7.889, 0.882, 1.206], [8.552, 3.372, 8.394], [10.303, 7.605, 2.614], [6.081, 0.659, 10.127], [3.429, 1.585, 0.307], [4.841, 6.661, 4.035], [8.296, 3.459, 0.497], [5.972, 5.797, 9.9], [4.591, 5.3, 6.373], [7.5, 8.071, 5.597], [9.107, 5.713, 10.042], [7.987, 6.431, 2.662], [2.225, 1.764, 8.234], [0.755, 9.885, 2.44], [2.242, 3.84, 1.35], [0.087, 1.557, 6.773]], "Y": [[6.022, 5.419, 2.515], [7.65, 9.909, 10.784], [1.902, 2.6, 10.147], [10.672, 7.235, 7.2], [1.176, 7.78, 4.049], [4.662, 10.319, 5.774], [1.309, 9.067, 0.405], [6.916, 1.679, 8.105], [1.162, 3.413, 7.196], [0.998, 3.334, 3.356]]}}, "run_times": ["melt and quench on the learned potential PET-MAD-S 1.6 (with VASP's single points, to correct its pressure), 6 runs (99 to 102 atoms): 6,917 to 8,078 s each on 4 vCPUs (AMD EPYC).", "r²SCAN+rVV10 relaxation in VASP, 6 runs (99 to 102 atoms): 327 to 789 s each on 16 vCPUs (AMD EPYC, Intel Xeon).", "r²SCAN response to a field in VASP, 4 runs (99 to 102 atoms): 877 to 1,920 s each on 16 vCPUs (AMD EPYC, Intel Xeon).", "r²SCAN+rVV10 force constants in VASP, 4 runs (99 to 102 atoms): 522 to 678 s each on 16 vCPUs (AMD EPYC).", "r²SCAN+rVV10 elastic constants in VASP, 5 runs (99 to 102 atoms): 1,190 to 2,556 s each on 16 vCPUs (AMD EPYC).", "HSE06 levels in VASP, 4 runs (99 to 102 atoms): 179 to 480 s each on 16 vCPUs (AMD EPYC, Intel Xeon).", "r²SCAN optical spectrum in VASP, 4 runs (99 to 102 atoms): 712 to 862 s each on 16 vCPUs (AMD EPYC, Intel Xeon).", "r²SCAN+rVV10 elastic constants in VASP, with no result: 1,196 s on 16 vCPUs (AMD EPYC)."]}